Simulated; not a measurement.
{"formula": "BiCd2O2(AsO4)", "space_group": "Cmc2_1", "property": "orbital make-up of the electronic states", "method": {"name": "r²SCAN, with Löwdin's projections of the states", "program": "our DFT code", "known_error": "In our tests on 61 crystals, our DFT code and VASP agreed within 0.05 eV on a centre and 1 point on a share nine times in ten, but another choice of orbitals often changes a share by 10 to 60% of itself, and typically moves a centre by 0.1 eV, or by 0.3 for an early metal's d and 0.7 for a metal's p."}, "notes": ["Our DFT code projects the states on free atoms' orbitals, made orthogonal by Löwdin's method, and our own script averages over energy, so counts and shares are approximate.", "A shell's centre is the mean energy of the middle 80% of its filled states, over all its element's atoms, and its marks are the means around their 10% and 90% points. Its count includes its share of the bonds, so a formally empty shell has one too.", "What a shell has below the lowest energy that is counted, as in the 2s bands of N, O and F, is left out, so its count can be short.", "In our tests against measurement (in arXiv:1505.05245 and arXiv:2007.11150), r²SCAN put the d states of Zn and Cd 1.6 to 3.2 eV too high.", "Energies are from the valence-band top, and states are counted down to −12 eV, or −17 for Bi 6s, Cd 4d and As 4s. A shell may have gaps between its marks, so its centre is a mean and needn't be a level. Weight in a distant band can pull a mark far out, and the centre too.", "The shares of the highest filled and the lowest empty state are means over any states that are degenerate with them. Those within 0.3 eV can differ, since a flatter band nearby can outweigh that state.", "These states are calculated without spin–orbit coupling, which would split Bi 6p."], "caution": "Some of these results are doubtful; see the notes after them.", "values": {"filled_shells": {"Bi 6s": {"electrons_per_atom": 1.7, "centre_eV": -7.85, "lower_mark_eV": -9.8, "upper_mark_eV": -0.7}, "Bi 6p": {"electrons_per_atom": 1.4, "centre_eV": -2.92, "lower_mark_eV": -5.2, "upper_mark_eV": -0.6}, "Cd 4d": {"electrons_per_atom": 9.9, "centre_eV": -6.5, "lower_mark_eV": -7.0, "upper_mark_eV": -4.9}, "As 4s": {"electrons_per_atom": 0.5, "centre_eV": -8.7, "lower_mark_eV": -9.0, "upper_mark_eV": -6.7}, "As 4p": {"electrons_per_atom": 1.2, "centre_eV": -4.87, "lower_mark_eV": -6.9, "upper_mark_eV": -2.9}, "O 2p": {"electrons_per_atom": 5.1, "centre_eV": -2.57, "lower_mark_eV": -6.2, "upper_mark_eV": -0.7}}, "shares_within_0.3_eV_of_the_valence_band_top_percent": {"O 2p": 77, "Bi 6s": 10, "Bi 6p": 7, "Cd 4d": 3, "the rest": 2}, "shares_within_0.3_eV_of_the_conduction_band_bottom_percent": {"O 2p": 17, "Bi 6p": 13, "As 4s": 8, "Bi 6s": 2, "As 4p": 1, "the rest": 57}, "shares_of_the_highest_filled_state_percent": {"O 2p": 83, "Bi 6s": 7, "Cd 4d": 4, "Bi 6p": 4, "the rest": 2}, "shares_of_the_lowest_empty_state_percent": {"O 2p": 17, "As 4s": 10, "Bi 6s": 4, "Bi 6p": 1, "the rest": 67}}, "structure": {"cell": {"a": 8.658, "b": 11.981, "c": 5.462}, "sites": [["Bi", "4a", 0, 0.0943, 0], ["Cd", "8b", 0.1961, 0.3961, 0.0049], ["As", "4a", 0, 0.3172, 0.5444], ["O", "4a", 0, 0.3212, 0.2327], ["O", "4a", 0, 0.444, 0.6856], ["O", "8b", 0.1544, 0.0021, 0.2596], ["O", "8b", 0.1609, 0.2537, 0.6526]], "relaxed_in": "r²SCAN", "starting_structure": "a calculated one from the Materials Project"}, "ground_state": {"method": "r²SCAN", "program": "our DFT code", "energy_above_hull_meV_per_atom": 0, "magnetic_order": "none"}, "notes_on_the_results": {"notes": ["The rest of the states lies in shells that aren't named, such as most elements' outer s, or in no orbital, as between the atoms. At the conduction-band bottom it is so large that the named shells are a poor description. Most metals' empty p shells aren't projected on, so their neighbours' counts and shares take in part of that weight.", "The remaining notes are on the crystal's structure and ground state.", "Without spin–orbit coupling, a wide gap in r²SCAN of an oxide of Bi is typically within about 10% of the measured edge of absorption."]}, "run_times": {"this_property": ["Our DFT code, r²SCAN single point with density of states (20 atoms, 80 k-points, 640-point k-mesh for the density of states): 48 s on 16 vCPUs (AMD EPYC)."]}}